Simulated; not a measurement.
{"material": "amorphous SiO₂/largely crystalline HfO₂ with an oxide layer of 50% V and 50% Zr", "family": "dipole layers between amorphous silica and largely crystalline hafnia", "design": {"dopant": "V", "codopant": "Zr", "share": 50}, "added_cations_1e14_per_cm2": {"V": 3.63, "Zr": 3.63}, "method": "Learned potentials made this structure. NEP89 quenched the two films, and PET-MAD relaxed them, and then, with every mass set to 25 u, melted the middle of the stack at 5000 K, held it at 3200 K for 4.5 ps, cooled it to 1400 K in 9 ps and then to 100 K, and relaxed it. r²SCAN at 500 eV (PAW, Γ point, dipole correction) then relaxed it for up to 12 steps, towards 0.12 eV/Å. Atoms tagged 0 stayed where the potentials put them, and those tagged 2 moved as one body. The undoped stacks' and crystalline oxides' values were calculated beforehand in the DFT code, with the same PAW files. A threshold shift is the vacuum step of a blank, which is the same stack with a layer of HfO₂, less this stack's.", "check_against_measurements": "This method missed its check: for six elements, differences between mean shifts were 0.32 V off, where 0.25 was allowed and predicting no change gives 0.44. That supports a large change's direction, and not its size. The other quantities are unchecked. No measured shift was compared for V. No measured shift was compared for Zr.", "limits": "There is no silicon channel, gate metal or fixed charge, and the layer was put at the interface by hand. The potentials have no explicit long-range electrostatics. PET-MAD's energies favour large dipoles more than r²SCAN's do, so it probably exaggerates differences between layers. The slab's free faces can set its gap. The melt's height is fixed by an assumed volume for each oxide, which the added thickness mostly repeats.", "note": "This is one small glass. Its step scatters from glass to glass by 0.6 to 1.2 V, depending on the layer, so only the mean of many is a prediction. A state's shares are as the DFT code divides it among the atoms, and another division would give other shares.", "zero_of_the_shifts": "The blank only adds HfO₂ to HfO₂, which should shift nothing, yet its vacuum step lies 0.26 ± 0.05 V from that of the stack with no layer, for an unknown cause. So the zero of these shifts is unsure by about that much, and those from the blank were mostly more negative than the measured ones. This layer's mean shift is negative from the blank and positive from the stack with no layer, so the calculation doesn't show which way it moves a threshold.", "threshold_shift_of_all_cells_V": {"mean": -0.211, "standard_error": 0.069, "cells": 127, "mean_from_the_stack_with_no_layer": 0.052}, "r2SCAN": {"vacuum_step_hafnia_less_silica_eV": -1.35, "slab_gap_eV": 1.591, "highest_filled_state_shares": {"O": 0.93, "Si": 0.0, "Hf": 0.05, "V": 0.01, "Zr": 0.0}, "lowest_empty_state_shares": {"O": 0.23, "Si": 0.01, "Hf": 0.01, "V": 0.74, "Zr": 0.01}, "threshold_shift_V": -0.545, "largest_force_left_eV_per_angstrom": 0.099, "dopants": {"V": {"effective_coordination_number": 3.89, "oxygen_bond_angstrom": 1.728, "share_of_its_oxygens_on_Si": 0.24, "share_of_its_oxygens_on_Hf": 0.65}, "Zr": {"effective_coordination_number": 5.04, "oxygen_bond_angstrom": 2.076, "share_of_its_oxygens_on_Si": 0.5, "share_of_its_oxygens_on_Hf": 0.44}}, "Si_O_Si_bridges": 42, "oxygens_on_one_Si": 12, "O_O_bonds": 0}, "structure_from_the_learned_potentials": {"cell_angstrom": [10.5, 10.5, 30.0], "elements": "O O O O Si Si O Si Si Si Si O O Si O O O O Si O O O Si O O O Si Si O Si Si Si Si O O O O Si O O O Si O Si O O O O Si O O O O O O Si Si O Si O O O O O Si O O O O Si O O Hf O O O O O O O O O O O O O O Hf O Hf O Hf O O Hf O O O O O Hf Hf O Hf O O O O O Hf O Hf Hf Hf O Hf O Hf O Hf O O O O O O Hf Hf Hf O Hf O O O Hf Hf Hf O O O O Hf Hf O O O O O O O V O O O Zr V Zr O Zr V O O O O V Zr O O O O", "tags": "11100110101111110100100100100100010101110111101110000011010011101010010111211112112221122211221212112121222222211222121212121112221211212112111211111111111111111111111111", "positions_angstrom": [[1.649, 2.994, 10.396], [0.038, 4.969, 13.44], [9.028, 8.767, 16.782], [1.158, 9.436, 7.462], [10.282, 9.322, 8.268], [6.825, 6.717, 12.304], [2.852, 0.263, 15.383], [3.871, 9.848, 6.776], [9.819, 4.872, 14.857], [7.702, 5.45, 6.727], [3.866, 0.204, 9.722], [4.316, 7.118, 11.107], [1.365, 5.52, 11.236], [9.433, 7.941, 12.906], [3.831, 9.025, 13.08], [9.823, 2.658, 11.953], [6.388, 6.367, 6.528], [1.687, 2.068, 12.907], [8.786, 3.986, 9.12], [4.925, 8.612, 6.606], [10.226, 4.557, 9.475], [4.45, 1.598, 9.097], [5.206, 7.167, 7.289], [8.418, 0.772, 10.815], [5.641, 7.363, 8.854], [8.546, 9.056, 5.688], [4.72, 8.586, 11.807], [4.771, 2.083, 7.584], [7.656, 3.997, 5.993], [1.236, 4.495, 10.012], [1.164, 9.407, 5.85], [3.706, 4.853, 8.184], [9.131, 0.048, 6.091], [4.764, 4.972, 9.433], [3.899, 6.18, 7.249], [7.947, 3.396, 10.396], [9.299, 10.493, 7.721], [8.303, 2.271, 11.522], [6.229, 8.225, 12.346], [6.003, 5.668, 13.271], [9.624, 7.906, 7.807], [9.563, 10.145, 11.094], [0.447, 7.402, 12.788], [8.237, 9.119, 15.353], [4.784, 9.7, 10.623], [0.422, 7.996, 5.442], [2.877, 0.828, 10.869], [6.732, 6.093, 10.832], [5.333, 6.352, 10.051], [3.931, 3.467, 7.352], [6.352, 2.299, 7.452], [4.395, 0.877, 6.541], [0.125, 0.099, 5.384], [2.744, 9.601, 5.591], [8.928, 8.741, 11.604], [2.562, 2.292, 11.54], [9.46, 7.758, 6.172], [9.846, 1.782, 14.388], [7.792, 2.586, 6.798], [8.871, 6.288, 5.952], [7.411, 2.207, 12.889], [7.806, 0.136, 15.403], [0.331, 4.043, 15.794], [8.246, 1.367, 5.809], [0.12, 1.665, 12.975], [8.867, 2.793, 8.01], [0.02, 0.181, 12.285], [2.251, 5.004, 8.883], [7.91, 5.144, 8.333], [1.152, 5.938, 12.763], [3.472, 9.816, 8.364], [10.458, 9.659, 9.825], [2.07, 2.153, 19.154], [2.521, 4.183, 19.433], [1.483, 9.424, 24.613], [3.137, 6.111, 20.902], [0.999, 8.096, 19.944], [9.502, 6.366, 15.51], [2.554, 5.912, 17.32], [6.725, 5.925, 24.616], [3.307, 9.411, 20.984], [5.541, 2.594, 19.922], [1.797, 7.673, 22.796], [9.54, 9.428, 24.563], [9.537, 5.933, 24.57], [5.888, 0.38, 18.702], [5.19, 5.675, 15.721], [5.578, 0.676, 24.184], [4.328, 4.183, 22.603], [8.17, 5.929, 23.094], [5.664, 5.947, 20.848], [4.545, 7.742, 20.532], [4.327, 0.676, 22.598], [7.053, 4.178, 22.8], [6.927, 5.932, 19.27], [7.052, 0.677, 22.8], [0.27, 5.701, 20.481], [4.283, 5.936, 24.561], [8.322, 5.906, 20.938], [1.543, 9.324, 17.598], [5.582, 4.177, 24.187], [4.605, 0.644, 20.424], [7.052, 7.678, 22.802], [4.267, 6.707, 17.237], [1.801, 0.676, 22.796], [9.58, 0.677, 22.61], [9.539, 2.427, 24.564], [6.726, 9.428, 24.616], [1.798, 4.18, 22.79], [2.915, 9.425, 23.08], [4.284, 9.428, 24.553], [9.657, 0.851, 20.52], [1.851, 6.131, 19.2], [0.335, 0.675, 24.191], [9.579, 4.18, 22.611], [5.577, 7.677, 24.188], [0.758, 1.803, 17.541], [0.336, 4.176, 24.191], [8.392, 7.619, 19.012], [0.333, 7.674, 24.194], [0.328, 2.555, 20.371], [1.482, 5.922, 24.614], [8.664, 9.401, 20.884], [1.482, 2.429, 24.607], [10.273, 4.116, 18.433], [3.243, 2.258, 20.918], [4.228, 1.782, 16.06], [2.918, 5.927, 23.082], [8.168, 9.427, 23.092], [4.285, 2.428, 24.552], [9.45, 4.079, 20.406], [6.726, 2.427, 24.611], [3.239, 0.37, 18.967], [3.361, 2.487, 17.604], [8.17, 2.427, 23.09], [9.74, 7.475, 20.565], [2.917, 2.429, 23.078], [5.885, 9.435, 20.812], [8.374, 2.39, 21.028], [9.58, 7.674, 22.61], [7.74, 4.054, 19.137], [4.346, 4.274, 20.347], [7.167, 9.413, 19.307], [4.327, 7.676, 22.6], [5.273, 0.109, 15.026], [4.052, 8.322, 15.959], [9.33, 8.879, 14.196], [8.3, 6.716, 13.006], [3.731, 3.348, 11.98], [3.274, 7.779, 18.905], [2.024, 9.436, 19.087], [2.565, 5.79, 13.528], [0.057, 6.702, 17.956], [8.657, 2.507, 16.913], [7.023, 5.996, 15.2], [3.957, 9.61, 14.831], [4.139, 4.603, 13.488], [7.679, 6.035, 17.217], [7.885, 2.028, 14.889], [9.186, 7.071, 17.176], [5.074, 5.208, 18.563], [0.903, 0.189, 19.79], [7.077, 7.991, 15.246], [8.356, 0.659, 18.958], [10.264, 3.068, 17.138], [6.962, 2.184, 18.416], [4.048, 3.196, 14.753], [8.287, 4.276, 14.805], [6.206, 2.283, 16.498], [5.864, 7.773, 18.775]]}, "structure_after_r2SCAN": {"cell_angstrom": [10.5, 10.5, 30.0], "elements": "O O O O Si Si O Si Si Si Si O O Si O O O O Si O O O Si O O O Si Si O Si Si Si Si O O O O Si O O O Si O Si O O O O Si O O O O O O Si Si O Si O O O O O Si O O O O Si O O Hf O O O O O O O O O O O O O O Hf O Hf O Hf O O Hf O O O O O Hf Hf O Hf O O O O O Hf O Hf Hf Hf O Hf O Hf O Hf O O O O O O Hf Hf Hf O Hf O O O Hf Hf Hf O O O O Hf Hf O O O O O O O V O O O Zr V Zr O Zr V O O O O V Zr O O O O", "tags": "11100110101111110100100100100100010101110111101110000011010011101010010111211112112221122211221212112121222222211222121212121112221211212112111211111111111111111111111111", "positions_angstrom": [[1.7, 2.97, 10.414], [0.138, 4.781, 13.413], [9.088, 8.462, 16.839], [1.158, 9.436, 7.462], [10.282, 9.322, 8.268], [6.876, 6.634, 12.275], [2.959, -0.052, 15.412], [3.871, 9.848, 6.776], [9.927, 4.632, 14.829], [7.702, 5.45, 6.727], [3.892, 0.184, 9.723], [4.356, 7.06, 11.09], [1.444, 5.47, 11.25], [9.518, 7.797, 12.924], [3.882, 8.859, 13.084], [9.881, 2.535, 11.977], [6.388, 6.367, 6.528], [1.749, 2.0, 12.918], [8.786, 3.986, 9.12], [4.925, 8.612, 6.606], [10.237, 4.531, 9.502], [4.45, 1.598, 9.097], [5.206, 7.167, 7.289], [8.489, 0.664, 10.831], [5.641, 7.363, 8.854], [8.546, 9.056, 5.688], [4.776, 8.513, 11.784], [4.771, 2.083, 7.584], [7.656, 3.997, 5.993], [1.261, 4.463, 10.02], [1.164, 9.407, 5.85], [3.706, 4.853, 8.184], [9.131, 0.048, 6.091], [4.794, 4.944, 9.405], [3.899, 6.18, 7.249], [8.009, 3.325, 10.417], [9.299, 10.493, 7.721], [8.366, 2.168, 11.523], [6.29, 8.148, 12.32], [6.069, 5.57, 13.232], [9.624, 7.906, 7.807], [9.636, 10.043, 11.115], [0.529, 7.252, 12.868], [8.325, 8.874, 15.413], [4.805, 9.665, 10.633], [0.422, 7.996, 5.442], [2.914, 0.793, 10.878], [6.781, 6.045, 10.787], [5.37, 6.314, 10.028], [3.931, 3.467, 7.352], [6.352, 2.299, 7.452], [4.395, 0.877, 6.541], [0.125, 0.099, 5.384], [2.744, 9.601, 5.591], [9.043, 8.621, 11.627], [2.617, 2.256, 11.551], [9.46, 7.758, 6.172], [9.938, 1.589, 14.401], [7.792, 2.586, 6.798], [8.871, 6.288, 5.952], [7.481, 2.042, 12.898], [7.903, -0.104, 15.462], [0.433, 3.807, 15.772], [8.246, 1.367, 5.809], [0.199, 1.543, 12.978], [8.867, 2.793, 8.01], [0.117, 0.066, 12.287], [2.251, 5.004, 8.883], [7.91, 5.144, 8.333], [1.246, 5.798, 12.798], [3.472, 9.816, 8.364], [10.504, 9.607, 9.821], [2.244, 1.676, 19.108], [2.692, 3.716, 19.419], [1.691, 8.94, 24.588], [3.327, 5.639, 20.868], [1.179, 7.626, 19.932], [9.579, 6.128, 15.456], [2.73, 5.466, 17.29], [6.933, 5.441, 24.59], [3.49, 8.928, 20.954], [5.726, 2.129, 19.904], [2.005, 7.189, 22.771], [9.748, 8.944, 24.538], [9.745, 5.449, 24.545], [6.073, -0.074, 18.671], [5.329, 5.322, 15.635], [5.786, 0.192, 24.159], [4.536, 3.699, 22.578], [8.378, 5.445, 23.069], [5.856, 5.469, 20.806], [4.74, 7.27, 20.511], [4.535, 0.192, 22.573], [7.261, 3.694, 22.775], [7.108, 5.464, 19.219], [7.26, 0.193, 22.774], [0.448, 5.239, 20.445], [4.491, 5.452, 24.536], [8.505, 5.444, 20.905], [1.734, 8.823, 17.587], [5.789, 3.693, 24.162], [4.791, 0.181, 20.392], [7.259, 7.193, 22.777], [4.421, 6.298, 17.214], [2.009, 0.192, 22.771], [9.788, 0.193, 22.584], [9.747, 1.943, 24.54], [6.934, 8.943, 24.591], [2.006, 3.696, 22.765], [3.123, 8.941, 23.055], [4.492, 8.944, 24.528], [9.833, 0.385, 20.485], [2.025, 5.66, 19.176], [0.543, 0.191, 24.166], [9.787, 3.696, 22.586], [5.785, 7.192, 24.163], [0.944, 1.478, 17.464], [0.544, 3.692, 24.166], [8.58, 7.157, 18.992], [0.541, 7.19, 24.169], [0.488, 2.091, 20.281], [1.69, 5.438, 24.589], [8.854, 8.933, 20.848], [1.69, 1.945, 24.582], [10.415, 3.74, 18.398], [3.426, 1.776, 20.881], [4.368, 1.47, 15.992], [3.126, 5.443, 23.057], [8.376, 8.943, 23.067], [4.493, 1.944, 24.527], [9.622, 3.616, 20.38], [6.934, 1.943, 24.586], [3.422, -0.115, 18.946], [3.59, 2.035, 17.623], [8.378, 1.943, 23.065], [9.921, 7.006, 20.552], [3.125, 1.944, 23.053], [6.078, 8.973, 20.781], [8.567, 1.92, 21.005], [9.788, 7.19, 22.585], [7.904, 3.592, 19.117], [4.527, 3.809, 20.303], [7.353, 8.962, 19.271], [4.535, 7.192, 22.575], [5.374, -0.243, 15.056], [4.155, 7.937, 15.931], [9.402, 8.697, 14.235], [8.357, 6.588, 12.976], [3.805, 3.277, 12.012], [3.461, 7.31, 18.891], [2.198, 8.965, 19.083], [2.649, 5.628, 13.581], [0.22, 6.309, 17.869], [8.807, 2.178, 16.903], [7.163, 5.755, 15.131], [4.042, 9.277, 14.859], [4.24, 4.45, 13.585], [7.821, 5.671, 17.16], [7.976, 1.781, 14.887], [9.319, 6.74, 17.177], [5.243, 4.763, 18.515], [1.076, -0.267, 19.736], [7.168, 7.742, 15.273], [8.541, 0.22, 18.924], [10.423, 2.733, 17.074], [7.128, 1.734, 18.376], [4.151, 2.928, 14.737], [8.398, 4.031, 14.763], [6.342, 1.956, 16.469], [6.046, 7.323, 18.749]]}, "run_times": ["melt and quench of 2 cells with the learned potential PET-MAD, 64 runs (170 atoms): 2,926 to 6,431 s each on 4 vCPUs (AMD EPYC, Intel Xeon).", "r²SCAN relaxation, 128 runs (170 atoms): 110 to 1,240 s each on 16 vCPUs (AMD EPYC, Intel Xeon).", "HSE06 single point, 3 runs (170 atoms): 637 to 2,384 s each on 16 vCPUs (AMD EPYC, Intel Xeon)."]}